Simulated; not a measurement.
{"formula": "Sr2InTeO6", "space_group": "P2_1/c", "property": "orbital make-up of the electronic states", "method": {"name": "r²SCAN, with Löwdin's projections of the states", "program": "our DFT code", "known_error": "In our tests on 61 crystals, our DFT code and VASP agreed within 0.05 eV on a centre and 1 point on a share nine times in ten, but another choice of orbitals often changes a share by 10 to 60% of itself, and typically moves a centre by 0.1 eV, or by 0.3 for an early metal's d and 0.7 for a metal's p."}, "notes": ["Our DFT code projects the states on free atoms' orbitals, made orthogonal by Löwdin's method, and our own script averages over energy, so counts and shares are approximate.", "A shell's centre is the mean energy of the middle 80% of its filled states, over all its element's atoms, and its marks are the means around their 10% and 90% points. Its count includes its share of the bonds, so a formally empty shell has one too.", "What a shell has below the lowest energy that is counted, as in the 2s bands of N, O and F, is left out, so its count can be short.", "Energies are from the Fermi level, and states are counted down to −12 eV, or −17 for In 5s and Te 5s. A shell may have gaps between its marks, so its centre is a mean and needn't be a level. Weight in a distant band can pull a mark far out, and the centre too.", "Densities of states are of both spins, and are converged to about 5%, except beside narrow peaks and in dips. Those at the Fermi level are averaged over about 0.1 eV, so beside a steep edge they take in its tail.", "The rest of the states lies in shells that aren't named, such as most elements' outer s, or in no orbital, as between the atoms. Most metals' empty p shells aren't projected on, so their neighbours' counts and shares take in part of that weight.", "The empty d shell of Sr is projected on for the shares, and not for the counts.", "The d shell of Sr is wide enough to take in part of the neighbours' states, so its weight at the Fermi level can be too high.", "These states are calculated without spin–orbit coupling, which would split In 5p and Te 5p."], "caution": "The crystal's structure or ground state is in some doubt; see the notes after the results.", "structure": {"cell": {"a": 5.798, "b": 5.856, "c": 10.049, "beta": 125.15}, "sites": [["Sr", "4e", 0.258, 0.0353, 0.75], ["In", "2a", 0, 0, 0], ["Te", "2d", 0.5, 0, 0.5], ["O", "4e", 0.1835, 0.0203, 0.2588], ["O", "4e", 0.2619, 0.7064, 0.0388], ["O", "4e", 0.3371, 0.2225, 0.041]], "relaxed_in": "r²SCAN", "starting_structure": "a calculated one from the Alexandria database"}, "values": {"filled_shells": {"In 5s": {"electrons_per_atom": 0.6, "centre_eV": -7.07, "lower_mark_eV": -10.1, "upper_mark_eV": -1.0}, "In 5p": {"electrons_per_atom": 0.7, "centre_eV": -6.04, "lower_mark_eV": -8.1, "upper_mark_eV": -3.4}, "Te 5s": {"electrons_per_atom": 1.1, "centre_eV": -10.26, "lower_mark_eV": -13.3, "upper_mark_eV": -0.4}, "Te 5p": {"electrons_per_atom": 1.5, "centre_eV": -7.72, "lower_mark_eV": -8.8, "upper_mark_eV": -6.0}, "O 2p": {"electrons_per_atom": 5.0, "centre_eV": -4.7, "lower_mark_eV": -7.4, "upper_mark_eV": -3.5}}, "states_at_the_fermi_level_per_eV_per_atom": 0.14, "mean_states_per_eV_per_atom_in_ranges_from_the_fermi_level": {"−1.5 to 0 eV": 0.064, "−0.3 to 0 eV": 0.12, "0 to 0.3 eV": 0.16, "0 to 1.5 eV": 0.067}, "shares_at_the_fermi_level_percent": {"O 2p": 52, "Te 5s": 28, "In 5p": 6, "In 5s": 4, "Sr 4d": 2, "Te 5p": 1, "the rest": 8}, "states_at_the_fermi_level_per_eV_per_atom_of_its_element": {"Sr 4d": 0.013, "In 5s": 0.059, "In 5p": 0.079, "Te 5s": 0.4, "Te 5p": 0.012, "O 2p": 0.12}}, "ground_state": {"method": "r²SCAN", "program": "our DFT code", "energy_above_hull_meV_per_atom": 102, "magnetic_order": "none"}, "notes_on_the_results": {"notes": ["Within 1.5 eV of the Fermi level the density of states, per eV and atom and averaged over about 0.1 eV, is highest (0.20) at +0.45 eV. It stays above half of that from −0.28 to +0.58 eV. Unaveraged, it is under 0.002, as in a gap or a very light band, from about +0.58 to +1.58 eV.", "The remaining notes are on the crystal's structure and ground state.", "By the formula's charges, its Te has a partly filled s shell, so in the real crystal those ions may split into two valences and open a gap. In our tests BaBiO₃, SrBiO₃ and BiO₂ were metals with one Bi site, but had gaps in lower forms with two."]}, "run_times": {"this_property": ["Our DFT code, r²SCAN single point with density of states, 2 runs (20 atoms, 180 k-points, 1,056-point k-mesh for the density of states): 60 to 65 s each on 16 vCPUs (AMD EPYC).", "Of these, the runs added for the analysis of the shells (methods run: r²SCAN) used 17 vCPU-minutes.", "Of these, the runs added for the analysis of the Fermi level (methods run: r²SCAN) used 16 vCPU-minutes.", "A calculation may also rest on runs that weren't added for it."]}}